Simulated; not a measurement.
{"film": "amorphous In–Ga oxide (In:Ga = 3:1)", "defect": "one H in an oxygen vacancy", "method": "Plane-wave PAW DFT in VASP 6.6.1, with the potentials In_d, Ga_d_GW, Zn, O and H, at 450 eV, in a periodic amorphous cell of about 72 metal atoms, made self-consistent at the one k-point (¼, ¼, ¼). Each run begins with a rough one in PBEsol, which in a charged cell gives a BRMIX warning, as it starts from neutral atoms. Every run is a single point at a structure that r²SCAN relaxed in our DFT code, in a cell that a learned potential had quenched. A defect's structure is a minimum from a search about one site. It needn't be the lowest there, nor its charge the stable one. The cell has one defect for about 100 O, and a uniform background cancels any charge. Its O are matched to the perfect film's by the least movement, which also names any vacant site, and a distance from the defect is from the nearest of that site and its H. r²SCAN and LAK are meta-GGAs, and HSE06 is a screened hybrid. A shift is a core electron's binding energy, as XPS sees it, less its element's mean in the perfect cell. An initial-state shift has no hole, and is that of the depth of r²SCAN's 1s level, for the metals too. A shift with the hole comes from the cost in total energy of taking an electron from one atom's O 1s, In 3d, Ga 2p or Zn 2p shell and out of the cell, while the valence electrons relax, without spin, and the atoms and the other core electrons are held. That cost less the 1s level's depth is set against its mean over eight O, or two atoms of that metal, drawn at random from the perfect cell, and the difference is added to the initial-state shift. A defect's cell is aligned with the perfect one on the levels of the half of the atoms that lie furthest from the defect. The atoms described are any hydroxyl's O, the nearest metal to any H on metal and, where electrons are trapped, the nearby metal or pair of metals whose spheres gain most s electrons in r²SCAN. Beside an H, those must also match the metals that hold the electrons in our DFT code. If that leaves no O or no metal, the most changed one is added, which is that within 4 Å whose 1s level the defect moves most, up or down. In, Ga and Zn count as bonded to O within 2.65, 2.35 and 2.5 Å, and to H within 2.45, 2.2 and 2.25, and H to O within 1.3.", "film's_making": "The film is modelled by 8 cubic, periodic and stoichiometric cells of 180 atoms, with no surface and no hydrogen of their own. A learned potential cooled each from a melt, at 10 K/ps from 1,900 to 700 K, at no pressure. r²SCAN relaxed the cells to zero pressure, though a cube keeps a shear stress of about 1 GPa, and aged them: it put a vacancy (neutral, and +2) or a proton at each O, or a hydride beside each metal atom, relaxed, undid that and relaxed again, and kept any form that was over 0.04 eV lower with no O–O or metal–metal bond. A wider search can still find lower ones. A sputtered or ALD film isn't made so, and its structure may differ.", "known_errors": "An initial-state shift can have the wrong sign beside a defect: in our first 450 or so defects, r²SCAN's hole added 0.4 to 1.0 eV at a hydroxyl, and took 0.3 to 1.0 eV from a metal with trapped electrons, 0.2 ± 0.1 from a hydride's metal and 0.1 ± 0.2 from an O beside a vacancy. Beside a charged defect that was alone, with no free carriers, the shifts would be roughly 0.2 eV higher for each positive charge and lower for each negative one, which can be 100% of them, and that isn't added. The few drawn atoms leave the zero of the shifts with a hole unsure by about 0.04 eV, or 8% of a shift of 0.5 eV. In five defects' cells, a cutoff of 600 eV or four k-points moved r²SCAN's shifts by at most 0.01 eV, or 2% of their mean size. Between gases, such shifts were within about 5% of those of PySCF with all electrons, though each metal had only two or three gases. No larger cell was tried, and no second code has repeated a film.", "lab_check": "Against hydroxyls' measured O 1s shifts in eight crystalline hydroxides and oxyhydroxides, r²SCAN's were 14% (0.16 eV) off on average, mostly too small, which passes our bar of 25%. LAK's and HSE06's were 12% off. In amorphous InGaZnO₄, ZnGa₂O₄ and ZnAl₂O₄, seven separations of O 1s from a metal's line, less the same in that metal's own oxide, were 92% (0.23 eV) off in r²SCAN, which misses that bar, though the sources themselves scatter by 0.1 to 0.3 eV. The shifts of metal–metal bonds in GaSe and InSe had the right sign and were 33% too small, but are too few for a test. No shift at a vacancy or a hydride was checked.", "series": "XPS shifts: single H atoms in oxygen vacancies in amorphous In–Ga oxide (In:Ga = 3:1)", "cell": {"name": "cell 8, site 91", "atoms_with_no_defect": "In54 Ga18 O108", "side_Å": 13.25, "film's_density_g/cm³": 6.51}, "charge": "+1", "hydrogen_is": "H on metal", "metals_about_the_vacant_site_in_the_perfect_film": "In3Ga", "atoms_within_4_Å_of_the_defect_or_described_below,_by_their_numbers_in_this_cell,_xyz_in_Å": "the vacant site: -0.31 0.11 0.00; H 179: 0.00 0.00 0.00; Ga 62: 0.53 -1.44 0.97; In 17: 1.37 1.40 -0.03; In 29: -0.74 -0.64 -2.00; O 87: -0.21 2.13 1.27; In 44: -2.10 1.30 1.10; O 104: -0.29 -2.35 -0.62; O 144: -2.78 -0.48 0.05; O 80: 1.11 0.38 -2.28; O 167: 0.35 -0.43 2.59; O 99: 2.32 -1.29 0.38; O 139: -1.68 1.09 -2.87; O 177: 2.57 1.22 1.89; O 155: -2.42 -0.20 2.72; O 131: -0.08 -2.88 2.03; In 19: 0.73 1.55 3.11; O 147: 3.27 1.25 -0.96; O 166: 1.39 3.22 -1.01; In 16: 3.08 -0.68 -1.97; O 134: -3.39 2.51 -0.08; O 108: -0.02 -2.19 -3.26; O 171: -2.51 -1.63 -2.84", "atoms": [{"line": "O 1s of atom 144", "is": "the most changed O within 4 Å", "neighbours_(and_how_many_O_each_metal_has)": "In at 2.12 Å (5 O), In at 2.12 Å (6 O), In at 2.18 Å (5 O)", "from_the_defect_Å": 2.54, "in_the_perfect_film": "In at 2.05 Å (5 O), In at 2.05 Å (5 O), In at 2.22 Å (6 O)", "moved_from_there_Å": 0.35, "initial-state_shift_in_r²SCAN_eV": -0.01, "of_which_the_change_from_the_perfect_film_eV": 0.45, "shift_with_the_hole_eV": {"r²SCAN": -0.2, "LAK": -0.18, "HSE06": -0.2}}, {"line": "Ga 2p of atom 62", "is": "the nearest metal to an H on metal", "neighbours": "O at 1.89, 1.89, 1.92 and 2.00 Å; H at 1.81 Å; nearest metal In at 3.11 Å", "from_the_defect_Å": 1.81, "in_the_perfect_film": "O at 1.90, 1.91, 1.93, 1.96 and 2.07 Å; nearest metal In at 3.12 Å", "moved_from_there_Å": 0.1, "initial-state_shift_in_r²SCAN_eV": 0.49, "of_which_the_change_from_the_perfect_film_eV": 0.33, "shift_with_the_hole_eV": {"r²SCAN": 0.25, "LAK": 0.26, "HSE06": 0.27}}], "other_atoms_within_4_Å": {"columns": "the atom (and its neighbours), its distance from the defect in Å, its initial-state shift in r²SCAN, and the change in that from the perfect film, in eV", "rows": ["In 17 (5 O and 1 H, was 5 O) 1.96 0.43 0.21", "In 29 (5 O and 1 H, was 6 O) 2.18 0.20 0.45", "O 87 (In3) 2.39 -0.06 0.33", "In 44 (5 O, was 6 O) 2.41 0.17 0.21", "O 104 (In2Ga2) 2.44 0.20 0.38", "O 80 (In3Ga, was In2Ga) 2.56 0.07 0.38", "O 167 (In2Ga) 2.65 -0.19 0.25", "O 99 (In3Ga) 2.68 0.59 0.10", "O 139 (In3) 3.33 -0.12 0.18", "O 177 (In3Ga) 3.41 0.40 0.03", "O 155 (In4) 3.46 -0.03 0.19", "O 131 (In3Ga) 3.52 0.23 0.08", "In 19 (6 O) 3.54 0.08 0.15", "O 147 (In4) 3.63 -0.14 0.05", "O 166 (In2Ga) 3.65 -0.14 -0.03", "In 16 (6 O) 3.72 0.11 0.08", "O 134 (In3Ga) 3.91 -0.08 0.10", "O 108 (In2Ga2) 3.93 -0.23 0.14", "O 171 (In3Ga) 3.99 -0.21 -0.01"]}, "initial-state_shifts_in_r²SCAN_of_the_cell's_107_O": {"mean_change_from_the_perfect_film_of_the_15_within_4_Å_eV": 0.18, "greatest_eV": {"here": 0.68, "at_the_same_sites_in_the_perfect_film": 0.66}, "number_over_+0.8_eV": {"here": 0, "at_the_same_sites_in_the_perfect_film": 0}}, "rough_addition_to_the_shifts_beside_the_defect_if_it_were_alone,_with_no_background_or_free_carriers,_as_a_point_charge_in_the_film's_calculated_static_permittivity_eV": 0.17, "mean_seconds_for_one_hole_on_16_vCPUs,_with_the_last_two_starting_from_r²SCAN's_orbitals": {"the start in PBEsol": 293, "r²SCAN": 434, "LAK": 622, "HSE06": 2584}, "run_times": ["r²SCAN ground state, with core levels and field gradients, in VASP, 2 runs (180 atoms): 496 to 582 s each on 16 vCPUs (AMD EPYC, Intel Xeon).", "single points with a core hole in r²SCAN, then LAK, then HSE06, in VASP, 2 runs (180 atoms): 3,905 to 3,963 s each on 16 vCPUs (AMD EPYC, Intel Xeon).", "LAK ground state, with core levels and field gradients, in VASP (180 atoms): 813 s on 16 vCPUs (AMD EPYC).", "HSE06 ground state, with core levels and field gradients, in VASP (180 atoms): 4,423 s on 16 vCPUs (Intel Xeon)."]}